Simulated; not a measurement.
{"material": "BaZrO₃/PbZrO₃ on PbZrO₃(001)", "family": "junctions of perovskite oxides", "design": {"substrate": "PbZrO3", "face": "001", "first": "BaZrO3", "second": "PbZrO3"}, "junction": "BaZrO₃/PbZrO₃ on PbZrO₃(001)", "structure": "perovskite", "substrate": "PbZrO₃", "face": "(001)", "method": {"program": "dft", "version": "0.2.0 for most permittivities and relaxations of superlattices", "settings": "PAW at 520 eV. Each layer is relaxed in r²SCAN as a strained bulk crystal. Its band edges are those of a dielectric-dependent hybrid, which is PBE0 with its share of exact exchange set once to the inverse of the layer's electronic permittivity in r²SCAN. r²SCAN adds the shifts from a finer k-mesh and from spin–orbit coupling. The potentials at the atoms of an r²SCAN superlattice line up the two layers, whose middles are held while the interfaces relax, and the barriers are the mean of its two interfaces'."}, "check_against_measurements": {"summary": "The barrier for holes was compared with five measured junctions (Schafranek et al., 2011; Treske et al., 2015; Baniecki et al., 2017; Kim et al., 2019; Hoffmann et al., 2026), which are too few for a verdict. Two of the five are photoemission values that their authors think 0.3 and 0.4 eV too small, and two more junctions were left out since laboratories disagree. Its mean error was 0.58 eV in a value, more than the measured values' mean size of 0.34 eV, and 0.43 eV in a change between two junctions, which beats predicting no change (0.73 eV) only through one of the five. Two barriers calculated as 1.1 eV were measured as 0.16 and 0.30 eV, and one calculated as −0.54 eV as 0.15 eV. HSE06, which hadn't been chosen beforehand, did better on the same five, with 0.37 eV in a value and 0.16 eV in a change. The barrier for electrons did worse than predicting no change, with a mean error of 1.2 eV on six junctions, whose values were derived from valence offsets and gaps, or from tunnelling fits that their authors call underestimates (Kim et al., 2017 and 2019; Cho et al., 2021). Alloys and the gaps are unchecked.", "properties": {"barrier for holes": {"bar": "missed, with too few cases, an error in a change of 0.43 eV, against a bar of 0.35 and 0.73 for predicting no change, and an error in a value of 0.58 eV, against a bar of 0.17", "least_change_taken_as_resolved": "0.75 eV"}}, "failed": {"barrier for electrons": "an error in a change of 0.83 eV, against a bar of 0.13 and 0.27 for predicting no change"}}, "warnings": "An alloy is one small ordered cell, the interfaces are undoped, and the atoms don't vibrate. Whether a layer could be grown, or would relax its strain, separate or take another structure, is untested. Each bulk layer keeps a centre of inversion, so a ferroelectric is calculated unpolarised. The superlattice's free planes can polarise. In five junctions with a titanate, barring their moves in the plane changed the r²SCAN line-up by up to 0.05 eV. Relaxed in the DFT code's r²SCAN, eleven alloys' lattice constants lay from 0.1% below to 0.8% above the interpolated ones, so an alloy's strains can be out by that much. Two B cations in equal amounts are in rock-salt order, whose gap may be far from a random alloy's. The layers share an AO plane at one interface and a BO₂ plane at the other, and the barriers are the mean of the two. Those planes leave no charge even where the cations' valences differ, so any electron gas is left out.", "definitions": "The barrier for electrons is the second layer's conduction edge less the first's, and that for holes is the first's valence edge less the second's. Of the four methods, the last is the result, and the only one that the check against measurements speaks of. The substrate only sets the lattice in the plane. Strain is positive under tension, against a lattice that in an alloy is interpolated linearly between calculated ones.", "barriers_from_the_first_layer_into_the_second_eV": {"r²SCAN": {"electrons": -0.181, "holes": -0.515}, "HSE06": {"electrons": -0.281, "holes": -0.804}, "dielectric-dependent hybrid": {"electrons": -0.433, "holes": -1.029}, "that hybrid with spin–orbit coupling": {"electrons": -0.748, "holes": -1.019}}, "calculated_alignment": "straddling (type I)", "layers": [{"material": "BaZrO₃", "is_an_ordered_model_of_an_alloy": false, "strains_along_the_cell_vectors_in_the_plane_percent": [-1.7, -1.7], "principal_strains_in_the_plane_percent": [-1.7, -1.7], "strain_along_the_growth_percent": 1.11, "mean_bonds_A": {"Zr–O": 2.094}, "mean_B_O_B_angles_degrees": {"in the plane": 168.1, "across the plane": 179.9}, "electronic_permittivity_r2scan": 4.5, "share_of_exact_exchange": 0.222, "orbitals_of_the_edges_r2scan": {"valence": {"O 2p": 0.99}, "conduction": {"O 2p": 0.009, "Zr 4d": 0.991}}, "gap_eV": {"r²SCAN": 3.816, "HSE06": 4.79, "dielectric-dependent hybrid": 5.288, "that hybrid with spin–orbit coupling": 5.262}, "structure_before_relaxing_A": {"symbols": ["O", "O", "O", "O", "O", "O", "O", "O", "O", "O", "O", "O", "Zr", "Zr", "Zr", "Zr", "Ba", "Ba", "Ba", "Ba"], "cell": [[5.846, 0.0, 0.0], [0.0, 5.846, 0.0], [0.0, 0.0, 8.49688]], "positions": [[1.31535, 1.60765, -0.21243], [4.23835, 1.31535, 0.21243], [1.60765, 4.53065, -0.21243], [4.53065, 4.23835, 0.21243], [0.292289, 0.0, 2.12422], [2.630711, 2.923, 2.12422], [1.60765, 1.31535, 4.46087], [4.53065, 1.60765, 4.03601], [1.31535, 4.23835, 4.46087], [4.23835, 4.53065, 4.03601], [-0.292289, 0.0, 6.37266], [3.215289, 2.923, 6.37266], [0.0, 0.0, 0.0], [2.923, 2.923, 0.0], [0.0, 0.0, 4.24844], [2.923, 2.923, 4.24844], [2.923, 0.0, 2.12422], [0.0, 2.923, 2.12422], [2.923, 0.0, 6.37266], [0.0, 2.923, 6.37266]]}, "structure_after_relaxing_A": {"symbols": ["O", "O", "O", "O", "O", "O", "O", "O", "O", "O", "O", "O", "Zr", "Zr", "Zr", "Zr", "Ba", "Ba", "Ba", "Ba"], "cell": [[5.846, 0.0, 0.0], [0.0, 5.846, 0.0], [0.0, -0.000882, 8.503647]], "positions": [[1.308731, 1.613371, 8.504636], [4.231731, 1.308747, -0.000988], [1.614269, 4.536371, 8.504636], [4.537269, 4.231747, -0.000988], [-0.001499, -0.00022, 2.125912], [2.924499, 2.92278, 2.125912], [1.614269, 1.308306, 4.250836], [4.537269, 1.613812, 4.252812], [1.308731, 4.231306, 4.250836], [4.231731, 4.536812, 4.252812], [5.847499, -0.000661, 6.377736], [2.921501, 2.922339, 6.377736], [0.0, -0.0, 0.0], [2.923, 2.923, -0.0], [0.0, -0.000441, 4.251824], [2.923, 2.922559, 4.251824], [2.92256, -0.00022, 2.125912], [0.00044, 2.92278, 2.125912], [2.92344, -0.000661, 6.377736], [-0.00044, 2.922339, 6.377736]]}}, {"material": "PbZrO₃", "is_an_ordered_model_of_an_alloy": false, "strains_along_the_cell_vectors_in_the_plane_percent": [0.0, 0.0], "principal_strains_in_the_plane_percent": [0.0, 0.0], "strain_along_the_growth_percent": -0.1, "mean_bonds_A": {"Zr–O": 2.107}, "mean_B_O_B_angles_degrees": {"in the plane": 157.4, "across the plane": 157.4}, "electronic_permittivity_r2scan": 5.93, "share_of_exact_exchange": 0.169, "orbitals_of_the_edges_r2scan": {"valence": {"O 2p": 0.764, "Pb 6s": 0.226, "Pb 6p": 0.005}, "conduction": {"O 2s": 0.13, "O 2p": 0.056, "Zr 4s": 0.01, "Zr 5s": 0.012, "Zr 4d": 0.181, "Pb 6p": 0.611}}, "gap_eV": {"r²SCAN": 3.12, "HSE06": 3.706, "dielectric-dependent hybrid": 3.826, "that hybrid with spin–orbit coupling": 3.495}, "structure_before_relaxing_A": {"symbols": ["O", "O", "O", "O", "O", "O", "O", "O", "O", "O", "O", "O", "Zr", "Zr", "Zr", "Zr", "Pb", "Pb", "Pb", "Pb"], "cell": [[5.846, 0.0, 0.0], [0.0, 5.846, 0.0], [0.0, 0.0, 8.267]], "positions": [[1.31535, 1.60765, -0.206687], [4.23835, 1.31535, 0.206687], [1.60765, 4.53065, -0.206687], [4.53065, 4.23835, 0.206687], [0.292283, 0.0, 2.06675], [2.630717, 2.923, 2.06675], [1.31535, 1.60765, 4.340187], [4.23835, 1.31535, 3.926813], [1.60765, 4.53065, 4.340187], [4.53065, 4.23835, 3.926813], [-0.292283, 0.0, 6.20025], [3.215283, 2.923, 6.20025], [0.0, 0.0, 0.0], [2.923, 2.923, 0.0], [0.0, 0.0, 4.1335], [2.923, 2.923, 4.1335], [2.923, 0.0, 2.06675], [0.0, 2.923, 2.06675], [2.923, 0.0, 6.20025], [0.0, 2.923, 6.20025]]}, "structure_after_relaxing_A": {"symbols": ["O", "O", "O", "O", "O", "O", "O", "O", "O", "O", "O", "O", "Zr", "Zr", "Zr", "Zr", "Pb", "Pb", "Pb", "Pb"], "cell": [[5.846, 0.0, 0.0], [0.0, 5.846, 0.0], [0.0, 0.0, 8.258414]], "positions": [[1.268742, 1.652184, 7.945999], [4.191742, 1.270816, 0.312415], [1.654258, 4.575184, 7.945999], [4.577258, 4.193816, 0.312415], [0.409885, 0.046191, 2.064603], [2.513115, 2.969191, 2.064603], [1.268742, 1.652184, 4.441622], [4.191742, 1.270816, 3.816792], [1.654258, 4.575184, 4.441622], [4.577258, 4.193816, 3.816792], [5.436115, -0.046191, 6.19381], [3.332885, 2.876809, 6.19381], [0.0, -0.0, 0.0], [2.923, 2.923, 0.0], [0.0, -0.0, 4.129207], [2.923, 2.923, 4.129207], [2.966443, -0.073087, 2.064603], [-0.043443, 2.849913, 2.064603], [2.879557, 0.073087, 6.19381], [0.043443, 2.996087, 6.19381]]}}], "superlattice": {"thicknesses_A": {"BaZrO₃": 23.4, "PbZrO₃": 26.8}, "atoms_held": [1, 3, 6, 8, 11, 14, 17, 20, 23, 26, 29, 31, 34, 36, 39, 42, 45, 48, 51, 53, 56, 59, 63, 66, 70, 73, 76, 79, 82, 85, 89, 92, 95, 98, 102, 105, 108, 111, 115, 118], "structure_before_relaxing_A": {"symbols": ["O", "O", "O", "O", "O", "O", "O", "O", "O", "O", "O", "O", "O", "O", "O", "O", "O", "O", "O", "O", "O", "O", "O", "O", "O", "O", "O", "O", "O", "O", "O", "O", "O", "Zr", "Zr", "Zr", "Zr", "Zr", "Zr", "Zr", "Zr", "Zr", "Zr", "Zr", "Ba", "Ba", "Ba", "Ba", "Ba", "Ba", "Ba", "Ba", "Ba", "Ba", "Ba", "O", "O", "O", "O", "O", "O", "O", "O", "O", "O", "O", "O", "O", "O", "O", "O", "O", "O", "O", "O", "O", "O", "O", "O", "O", "O", "O", "O", "O", "O", "O", "O", "O", "O", "O", "O", "O", "O", "O", "Zr", "Zr", "Zr", "Zr", "Zr", "Zr", "Zr", "Zr", "Zr", "Zr", "Zr", "Zr", "Zr", "Pb", "Pb", "Pb", "Pb", "Pb", "Pb", "Pb", "Pb", "Pb", "Pb", "Pb", "Pb", "Pb"], "cell": [[5.846, 0.0, 0.0], [0.0, 5.846, 0.0], [0.0, -0.002425, 50.224875]], "positions": [[1.308731, 1.614253, 0.000989], [1.308731, 1.613371, 8.504636], [1.308731, 1.612489, 17.008283], [4.231731, 1.307865, 8.502659], [4.231731, 1.306983, 17.006306], [1.614269, 4.537253, 0.000989], [1.614269, 4.536371, 8.504636], [1.614269, 4.535489, 17.008283], [4.537269, 4.230865, 8.502659], [4.537269, 4.229983, 17.006306], [5.844501, 5.84578, 2.125912], [5.844501, 5.844898, 10.629559], [5.844501, 5.844016, 19.133206], [2.924499, 2.92278, 2.125912], [2.924499, 2.921898, 10.629559], [2.924499, 2.921016, 19.133206], [1.614269, 1.308306, 4.250836], [1.614269, 1.307424, 12.754483], [1.614269, 1.306542, 21.25813], [4.537269, 1.613812, 4.252812], [4.537269, 1.61293, 12.756459], [4.537269, 1.612048, 21.260106], [1.308731, 4.231306, 4.250836], [1.308731, 4.230424, 12.754483], [1.308731, 4.229542, 21.25813], [4.231731, 4.536812, 4.252812], [4.231731, 4.53593, 12.756459], [4.231731, 4.535048, 21.260106], [0.001499, 5.845339, 6.377736], [0.001499, 5.844457, 14.881383], [2.921501, 2.922339, 6.377736], [2.921501, 2.921457, 14.881383], [2.921501, 2.920575, 23.38503], [-0.0, -0.0, -0.0], [-0.0, 5.845118, 8.503647], [-0.0, 5.844236, 17.007294], [2.923, 2.922118, 8.503647], [2.923, 2.921236, 17.007294], [-0.0, 5.845559, 4.251824], [-0.0, 5.844677, 12.755471], [-0.0, 5.843795, 21.259118], [2.923, 2.922559, 4.251824], [2.923, 2.921677, 12.755471], [2.923, 2.920795, 21.259118], [2.92256, 5.84578, 2.125912], [2.92256, 5.844898, 10.629559], [2.92256, 5.844016, 19.133206], [0.00044, 2.92278, 2.125912], [0.00044, 2.921898, 10.629559], [0.00044, 2.921016, 19.133206], [2.92344, 5.845339, 6.377736], [2.92344, 5.844457, 14.881383], [5.84556, 2.922339, 6.377736], [5.84556, 2.921457, 14.881383], [5.84556, 2.920575, 23.38503], [1.268742, 1.649759, 25.137218], [1.268742, 1.649759, 33.395632], [1.268742, 1.649759, 41.654046], [4.191742, 1.268391, 25.762048], [4.191742, 1.26839, 34.020462], [4.191742, 1.26839, 42.278876], [4.191742, 1.270816, 0.312415], [1.654258, 4.572758, 25.137218], [1.654258, 4.572758, 33.395632], [1.654258, 4.572759, 41.654046], [4.577258, 4.19139, 25.762048], [4.577258, 4.19139, 34.020462], [4.577258, 4.191391, 42.278876], [4.577258, 4.193816, 0.312415], [0.409885, 0.043765, 27.514236], [0.409885, 0.043765, 35.77265], [0.409885, 0.043765, 44.031064], [2.513115, 2.966765, 27.514236], [2.513115, 2.966765, 35.77265], [2.513115, 2.966766, 44.031064], [1.268742, 1.649759, 29.891255], [1.268742, 1.649759, 38.149669], [1.268742, 1.649759, 46.408083], [4.191742, 1.26839, 29.266425], [4.191742, 1.26839, 37.524839], [4.191742, 1.268391, 45.783253], [1.654258, 4.572758, 29.891255], [1.654258, 4.572759, 38.149669], [1.654258, 4.572758, 46.408083], [4.577258, 4.19139, 29.266425], [4.577258, 4.19139, 37.524839], [4.577258, 4.19139, 45.783253], [5.436115, 5.797384, 23.385029], [5.436115, 5.797384, 31.643443], [5.436115, 5.797384, 39.901857], [5.436115, 5.797384, 48.160271], [3.332885, 2.874384, 31.643443], [3.332885, 2.874384, 39.901857], [3.332885, 2.874384, 48.160271], [-0.0, 5.843575, 25.449633], [-0.0, 5.843575, 33.708047], [-0.0, 5.843575, 41.966461], [2.923, 2.920574, 25.449633], [2.923, 2.920575, 33.708047], [2.923, 2.920575, 41.966461], [2.923, 2.923, 0.0], [-0.0, 5.843574, 29.57884], [-0.0, 5.843575, 37.837254], [-0.0, 5.843575, 46.095668], [2.923, 2.920574, 29.57884], [2.923, 2.920575, 37.837254], [2.923, 2.920574, 46.095668], [2.966443, 5.770488, 27.514236], [2.966443, 5.770488, 35.77265], [2.966443, 5.770488, 44.031064], [5.802557, 2.847488, 27.514236], [5.802557, 2.847488, 35.77265], [5.802557, 2.847488, 44.031064], [2.879557, 0.070661, 23.385029], [2.879557, 0.070661, 31.643443], [2.879557, 0.070661, 39.901857], [2.879557, 0.070661, 48.160271], [0.043443, 2.993662, 31.643443], [0.043443, 2.993662, 39.901857], [0.043443, 2.993662, 48.160271]]}, "structure_after_relaxing_A": {"symbols": ["O", "O", "O", "O", "O", "O", "O", "O", "O", "O", "O", "O", "O", "O", "O", "O", "O", "O", "O", "O", "O", "O", "O", "O", "O", "O", "O", "O", "O", "O", "O", "O", "O", "Zr", "Zr", "Zr", "Zr", "Zr", "Zr", "Zr", "Zr", "Zr", "Zr", "Zr", "Ba", "Ba", "Ba", "Ba", "Ba", "Ba", "Ba", "Ba", "Ba", "Ba", "Ba", "O", "O", "O", "O", "O", "O", "O", "O", "O", "O", "O", "O", "O", "O", "O", "O", "O", "O", "O", "O", "O", "O", "O", "O", "O", "O", "O", "O", "O", "O", "O", "O", "O", "O", "O", "O", "O", "O", "O", "Zr", "Zr", "Zr", "Zr", "Zr", "Zr", "Zr", "Zr", "Zr", "Zr", "Zr", "Zr", "Zr", "Pb", "Pb", "Pb", "Pb", "Pb", "Pb", "Pb", "Pb", "Pb", "Pb", "Pb", "Pb", "Pb"], "cell": [[5.846, 0.0, 0.0], [0.0, 5.846, 0.0], [0.0, -0.002425, 50.224875]], "positions": [[1.311192, 1.619095, -0.029413], [1.308731, 1.613371, 8.504636], [1.31567, 1.608693, 16.983983], [4.231731, 1.307865, 8.502659], [4.245178, 1.320536, 17.021156], [1.615819, 4.543345, -0.031932], [1.614269, 4.536371, 8.504636], [1.611935, 4.533326, 16.978924], [4.537269, 4.230865, 8.502659], [4.528255, 4.24251, 17.012835], [5.906431, 5.848935, 2.151429], [5.844501, 5.844898, 10.629559], [5.897912, 5.826436, 19.121008], [2.864172, 2.930722, 2.151434], [2.924499, 2.921898, 10.629559], [2.868914, 2.922441, 19.120683], [1.60353, 1.319553, 4.299495], [1.614269, 1.307424, 12.754483], [1.602654, 1.312639, 21.298143], [4.519328, 1.595797, 4.249465], [4.537269, 1.61293, 12.756459], [4.531506, 1.597317, 21.116808], [1.319878, 4.242452, 4.301915], [1.308731, 4.230424, 12.754483], [1.30464, 4.218695, 21.282684], [4.24997, 4.518981, 4.251212], [4.231731, 4.53593, 12.756459], [4.250974, 4.510798, 21.189664], [-0.013474, 5.848137, 6.389169], [0.001499, 5.844457, 14.881383], [2.936861, 2.923831, 6.389186], [2.921501, 2.921457, 14.881383], [3.076445, 2.728092, 23.351487], [-0.00053, 0.041949, 0.043713], [0.0, 5.845118, 8.503647], [0.007085, 5.845477, 16.998367], [2.923, 2.922118, 8.503647], [2.919876, 2.92476, 16.99918], [0.004053, 5.846107, 4.271884], [0.0, 5.844677, 12.755471], [0.01027, 5.850009, 21.229944], [2.919223, 2.923499, 4.271912], [2.923, 2.921677, 12.755471], [2.936238, 2.936671, 21.231917], [2.920562, 5.850894, 2.15977], [2.92256, 5.844898, 10.629559], [2.933574, 5.85635, 19.130858], [0.002714, 2.927349, 2.159857], [0.00044, 2.921898, 10.629559], [0.002863, 2.927996, 19.108156], [2.924759, 5.84334, 6.386666], [2.92344, 5.844457, 14.881383], [5.844226, 2.920195, 6.38671], [5.84556, 2.921457, 14.881383], [5.866886, 2.94969, 23.313451], [1.245151, 1.649014, 25.364623], [1.268742, 1.649759, 33.395632], [1.317692, 1.592512, 41.654627], [4.133536, 1.180298, 25.579502], [4.191742, 1.26839, 34.020462], [4.181698, 1.24403, 42.208204], [4.183729, 1.256666, 0.152599], [1.688603, 4.580548, 25.163606], [1.654258, 4.572758, 33.395632], [1.605495, 4.515453, 41.653879], [4.630585, 4.109727, 25.597358], [4.577258, 4.19139, 34.020462], [4.588176, 4.166454, 42.207499], [4.590625, 4.176924, 0.147103], [0.357595, -0.239868, 27.515999], [0.409885, 0.043765, 35.77265], [0.25162, -0.174214, 44.037941], [2.607697, 3.124297, 27.519625], [2.513115, 2.966765, 35.77265], [2.672587, 2.751011, 44.038062], [1.28428, 1.627867, 29.813228], [1.268742, 1.649759, 38.149669], [1.325383, 1.594617, 46.345485], [4.177895, 1.2442, 29.30504], [4.191742, 1.26839, 37.524839], [4.146262, 1.192505, 45.942549], [1.665213, 4.570645, 29.896297], [1.654258, 4.572759, 38.149669], [1.604002, 4.520665, 46.347184], [4.611511, 4.152341, 29.342588], [4.577258, 4.19139, 37.524839], [4.626298, 4.114991, 45.944139], [5.583792, 5.873672, 23.353759], [5.463012, 5.714993, 31.641404], [5.436115, 5.797384, 39.901857], [5.507407, 5.694668, 48.17682], [3.338703, 2.934345, 31.649715], [3.332885, 2.874384, 39.901857], [3.264373, 2.769763, 48.177045], [0.026691, 5.850323, 25.436048], [0.0, 5.843575, 33.708047], [-0.007321, 5.888553, 41.94333], [2.909933, 2.910735, 25.447935], [2.923, 2.920575, 33.708047], [2.930265, 2.965842, 41.942939], [2.924318, 2.964553, 0.043622], [-0.032551, 5.879512, 29.589227], [0.0, 5.843575, 37.837254], [0.038255, 5.918031, 46.111705], [2.93544, 2.902151, 29.599159], [2.923, 2.920575, 37.837254], [2.886933, 2.99586, 46.111578], [2.856882, 5.685294, 27.483761], [2.966443, 5.770488, 35.77265], [2.979309, 6.128228, 44.056705], [5.836536, 3.071549, 27.509745], [5.802557, 2.847488, 35.77265], [5.7897, 3.204493, 44.055471], [3.065782, 0.180324, 23.36074], [2.845436, 0.014552, 31.633554], [2.879557, 0.070661, 39.901857], [3.032022, 0.293239, 48.188866], [0.010468, 3.08719, 31.623979], [0.043443, 2.993662, 39.901857], [-0.111175, 3.217271, 48.195402]]}}, "run_times": ["r²SCAN relaxation of a strained layer in the DFT code, 4 runs (20 atoms): 27 to 74 s each on 16 vCPUs (AMD EPYC).", "r²SCAN bands and permittivity of a strained layer in the DFT code, 2 runs (20 atoms): 68 to 106 s each on 16 vCPUs (AMD EPYC, Intel Xeon).", "r²SCAN, HSE06, dielectric-dependent hybrid and spin–orbit levels of a strained layer in the DFT code, 2 runs (20 atoms): 105 to 197 s each on 16 vCPUs (AMD EPYC, Intel Xeon).", "r²SCAN relaxation of the superlattice (120 atoms): 333 s on 16 vCPUs (AMD EPYC)."]}